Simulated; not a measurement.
{"title": "Co-reactant's ligand exchange, on amorphous SiO₂ with 4.1 OH per nm²: first InMe₃ binds at O–H and loses Me as CH₄; then the grafted group loses Me as CH₄ to another O–H; and in this step H₂O replaces the grafted group's Me with OH, releasing CH₄", "sort": "co-reactant's ligand exchange", "process": "Steps of this sort occur in a co-reactant's half-cycle of atomic layer deposition. These molecules and this surface are one of many combinations that were calculated for comparison, and need not be a working process.", "equation": "(O)₂InMe* + H₂O → (O)₂In(OH)* + CH₄", "notation": "A star marks what is bound to the surface. The atoms before a grafted atom count the surface's hydrogens that its ligands have taken, and it may be bonded to more. Me is methyl.", "surface": "amorphous SiO₂ with 4.1 OH per nm², carrying the product of O–H* + InMe₃ → O–InMe₂* + CH₄, and then of O–H* + O–InMe₂* → (O)₂InMe* + CH₄. Its In atom is bonded to two O of the face's own", "molecules": ["InMe₃, trimethylindium (TMIn)", "H₂O, water", "CH₄, methane"], "series": [{"series": "on several surfaces: first InMe₃ binds at X–H and loses Me as CH₄; then the grafted group loses Me as CH₄ to another X–H; and in this step H₂O replaces the grafted group's Me with OH, releasing CH₄", "what_changes": "the surface", "here": "amorphous SiO₂ with 4.1 OH per nm²"}, {"series": "on amorphous SiO₂ with 4.1 OH per nm²: first MMe₃ binds at O–H and loses Me as CH₄; then the grafted group loses Me as CH₄ to another O–H; and in this step H₂O replaces the grafted group's Me with OH, releasing CH₄", "what_changes": "the central atom M", "here": "In"}], "method": {"slab": "The slab was cut from a glass that the learned potential PET-MAD-S 1.6 quenched from the melt, and that r²SCAN+rVV10 relaxed to zero stress. Its lower part is held, and the cut bonds there are capped with H or OH. That potential chose which silanols to condense, and annealed the top, and r²SCAN+rVV10 then chose among several forms. This is one patch of 1.5 nm² of one glass, whose sites differ from each other and from other patches'. It has strained small rings, and hollows about 5 Å deep. The first exchange was kept to silanols with another Si's within 3.2 Å, so that a second is in reach. For this record DFT relaxed all but the 34 held atoms of the slab's 104 (InSi₂₉CH₁₃O₆₀), in a periodic cell of 12.05 by 12.04 Å at 91° (1.45 nm²) that is 27.5 Å high. Any DFT that went into making the slab beforehand, as for its lattice constants, was done in our DFT code, another plane-wave PAW code.", "dft": "Plane-wave PAW DFT in VASP 6.6.1, with a cutoff of 500 eV, the Γ point alone, Gaussian smearing of 0.01 eV and a dipole correction. Each gas is one molecule in a box, at the same cutoff. The PAW datasets are VASP's C_GW_new, H_GW, In_d, O_GW_new and Si, whose projectors are applied in real space on slabs. Structures were converged on r²SCAN+rVV10's own forces, to 0.03 eV/Å unless a doubt says otherwise, by our optimiser, in which a learned potential only chooses the next point. Each energy is then a single point from a fresh start, with its total moment held at a whole number. Where a closed shell on a slab had orbitals that polarise easily, or a narrow gap, a start with opposed moments was tried too, and a triplet if that won, if the gap was narrow or, in r²SCAN+rVV10, if one atom had filled and empty levels close together. A molecule with a small gap was tried at other total moments. Other methods began from r²SCAN+rVV10's moments, and on a slab kept an open shell's total. The lowest state is given, and that search can miss a lower one. The values in HSE06-D3(BJ), rev-vdW-DF2 and RPBE are such single points on r²SCAN+rVV10's structures, and not those methods' own minima or saddles. RPBE has no dispersion term, so can put a state that dispersion binds, as it does a large adsorbed molecule, far too high. Short launches in RPBE start each run, seed its spins, and print the charges of r²SCAN+rVV10's orbitals, which they then hold still. Their energies and forces, of which VASP can warn, aren't used.", "search": "Paths were searched with the potential PET-MAD (PET-MAD-S 1.6, learned from r²SCAN without spin), with D3(BJ) added. From 3 choices of reacting atoms it relaxed 193 poses with the bonds half made, tried to climb from 20 of them to saddles, and drove the bonds from 20 other starts, and found 37 paths, repeats included. The choices were of these sorts: at the grafted In, with the molecule's hydrogen going straight to the Me; at the grafted In, with the molecule's proton passed on by an OH bonded to one Si. A second learned potential made 134 further searches for saddles and relaxed 200 poses of the adsorbed gas. 6 of the lowest paths were then tried in DFT. The record gives one that runs downhill from the gas if there is one, and otherwise the lowest, preferring those without side reactions. Each saddle has a negative curvature in DFT, and was followed down on both sides. A lower path, or another reaction altogether, may exist. Any barrier between the gas and the path's start wasn't searched for in DFT.", "clusters": "A value “on a cluster” is the slab's in HSE06-D3(BJ), plus the named method's less HSE06-D3(BJ)'s on CH11InO4Si, which is cut from each structure around the reacting atoms, with H on its 5 cut bonds. A gas is its own cluster. Those runs are PySCF's, all-electron and scalar-relativistic (X2C), with density fitting and no counterpoise correction. The functionals are in x2c-TZVPPall with added diffuse functions, and the VV10 and rVV10 terms are evaluated on densities that were converged without them. CCSD(T) is on restricted Hartree–Fock orbitals in x2c-TZVPPall, with a frozen core, and without the empty natural orbitals that MP2 and HSE06 hardly fill. MP2 adds those orbitals and the step to x2c-QZVPPall with diffuse functions, without extrapolating. Whatever the cluster leaves out, such as most of a molecule's binding by dispersion, stays the hybrid's. As a test of the cut, the change from r²SCAN+rVV10 to HSE06-D3(BJ) in the barrier differs by 0.04 eV between cluster and slab, or 3% of that value. In six other cases, ωB97M-V's values on a cluster lay a mean 0.07 eV (6%) from its values on the whole slab in our DFT code, mostly binding more, and 0.19 eV (25%) for one adsorption.", "zero_point_terms": "They are harmonic, from the vibrations of 13 atoms at and around the reacting bonds, with all the others held. Each is for r²SCAN+rVV10's own states, and needn't suit a method whose value is between others. DFT's are from central differences of 0.03 Å, which soften the turning of an X–H, so that a free H₂'s or HF's reads up to about 200i cm⁻¹. "}, "known_errors": ["This sort of step missed our check against measurements. Against 4 measured apparent activation energies, of silanes with silica's OH and of water with Al–CH₃, with zero-point terms added, r²SCAN+rVV10 was off by 0.27 eV on average (31% of their mean size), and too low in 2. On the same structures the error was 0.26 eV (30%) in HSE06-D3(BJ), 0.28 eV (33%) in rev-vdW-DF2, 0.48 eV (56%) in RPBE. Of 5 differences over 0.3 eV between those cases, r²SCAN+rVV10 had the right sign in 3, and was off by 0.45 eV (55%) on average. One reference was measured in supercritical CO₂, and one is our slope through two measured rates. No barrier of a metal precursor, or on a nitride, was checked. As a rough test of energies, one molecule's ligand exchanges in r²SCAN+rVV10 released this share of a whole cycle's measured heat, which includes the film's condensation: 72% for Al₂O₃. These checks, and any counts of repeated searches, are from calculations in our DFT code, another code. On our DFT code's structures for 81 cases, VASP's barriers and energies differed from that code's by a mean 0.016 eV in r²SCAN+rVV10 (1.4% of their mean size), by 0.009 eV or less in HSE06-D3(BJ) and RPBE (under 1%), and by 0.031 eV in rev-vdW-DF2 (3%). In the 38 quickest of 64 cases that were repeated whole, r²SCAN+rVV10's values differed by a median 0.013 eV (1%). But three of those searches ended with another path or site, and had values up to fourfold, or 1.5 eV, apart.", "In 97 random steps of this kind, searched with one potential, a second search with twice the tries found a path more than 0.1 eV lower, or one with no barrier, in 16, where barriers averaged 0.9 eV. Three slower ones hadn't ended, and neither search can find a mechanism that wasn't among its routes.", "In our DFT code, a finer k-mesh moved barriers and reaction energies by under 0.01 eV on average (under 1%), and by 0.17 eV at most.", "Energies are electronic ones, extrapolated to no smearing, with no zero-point, thermal or entropy terms and no spin–orbit coupling. They hold for this slab and coverage, and the slab's size wasn't varied for this case."], "reacting_bonds": {"site_and_mechanism": "at the grafted In, with the molecule's proton passed on by an OH bonded to one Si", "bonds_to_form": ["In100–O105", "H106–O92", "H93–C101"], "bonds_to_break": ["O105–H106", "O92–H93", "In100–C101"]}, "outcome": "Two saddles were found on the path.", "values": [{"quantity": "barrier", "definition": "The energy of saddle 1 less that of the adsorbed complex. It's the path's largest rise from a minimum to a later saddle. The path itself starts 0.22 eV above the latter, and no barrier between those two was calculated.", "eV": {"r²SCAN+rVV10": 1.31, "CCSD(T) on a cluster": 1.64, "HSE06-D3(BJ)": 1.5, "rev-vdW-DF2": 1.42, "RPBE": 2.05, "ωB97M-V on a cluster": 1.54}, "agreement": "The slab's 3 methods with dispersion span 0.19 eV, or 15% of r²SCAN+rVV10's value.", "zero_point_term_to_add_eV": {"r²SCAN+rVV10": -0.12}}, {"quantity": "saddle's energy from the gas", "definition": "The energy of saddle 1 less that of the reactants apart. It's negative where the saddle lies below the gas's level.", "eV": {"r²SCAN+rVV10": 0.14, "CCSD(T) on a cluster": 0.52, "HSE06-D3(BJ)": 0.43, "rev-vdW-DF2": 0.37, "RPBE": 1.33, "ωB97M-V on a cluster": 0.43}, "agreement": "The slab's 3 methods with dispersion agree on the sign, and span 0.29 eV, or 207% of r²SCAN+rVV10's value. RPBE, without dispersion, has the same sign as r²SCAN+rVV10.", "zero_point_term_to_add_eV": {"r²SCAN+rVV10": 0.0}}, {"quantity": "reverse barrier", "definition": "The energy of saddle 1 less that of intermediate 2. It's the largest such rise on the way back from the path's end.", "eV": {"r²SCAN+rVV10": 1.28, "CCSD(T) on a cluster": 1.55, "HSE06-D3(BJ)": 1.36, "rev-vdW-DF2": 1.3, "RPBE": 1.57, "ωB97M-V on a cluster": 1.47}, "agreement": "The slab's 3 methods with dispersion span 0.08 eV, or 6% of r²SCAN+rVV10's value.", "zero_point_term_to_add_eV": {"r²SCAN+rVV10": -0.1}}, {"quantity": "adsorption energy", "definition": "The energy of the adsorbed complex less that of the reactants apart. It's negative where the gas binds, before it reacts. Only places near the reacting sites were searched.", "eV": {"r²SCAN+rVV10": -1.17, "CCSD(T) on a cluster": -1.12, "HSE06-D3(BJ)": -1.07, "rev-vdW-DF2": -1.05, "RPBE": -0.72, "ωB97M-V on a cluster": -1.11}, "agreement": "The slab's 3 methods with dispersion agree on the sign, and span 0.12 eV, or 10% of r²SCAN+rVV10's value. RPBE, without dispersion, has the same sign as r²SCAN+rVV10.", "zero_point_term_to_add_eV": {"r²SCAN+rVV10": 0.12}}, {"quantity": "reaction energy", "definition": "The energy of the products apart less that of the reactants apart. It's negative where the step releases energy. The surface after was relaxed from this path's end, and may not be in its lowest form.", "eV": {"r²SCAN+rVV10": -0.44, "CCSD(T) on a cluster": -0.3, "HSE06-D3(BJ)": -0.2, "rev-vdW-DF2": -0.29, "RPBE": -0.03, "ωB97M-V on a cluster": -0.3}, "agreement": "The slab's 3 methods with dispersion agree on the sign, and span 0.24 eV, or 55% of r²SCAN+rVV10's value.", "zero_point_term_to_add_eV": {"r²SCAN+rVV10": 0.05}}, {"quantity": "reaction energy before anything leaves", "definition": "The energy of the path's end less that of the reactants apart.", "eV": {"r²SCAN+rVV10": -0.63, "CCSD(T) on a cluster": -0.52, "HSE06-D3(BJ)": -0.43, "rev-vdW-DF2": -0.48, "RPBE": 0.08, "ωB97M-V on a cluster": -0.51}, "agreement": "The slab's 3 methods with dispersion agree on the sign, and span 0.20 eV, or 32% of r²SCAN+rVV10's value. RPBE, without dispersion, has the opposite sign to r²SCAN+rVV10.", "zero_point_term_to_add_eV": {"r²SCAN+rVV10": 0.06}}, {"quantity": "desorption energy of what leaves", "definition": "The energy of the products apart less that of the path's end. It includes the surface's relaxation afterwards, and no barrier to it was searched for.", "eV": {"r²SCAN+rVV10": 0.19, "CCSD(T) on a cluster": 0.22, "HSE06-D3(BJ)": 0.23, "rev-vdW-DF2": 0.19, "RPBE": -0.11, "ωB97M-V on a cluster": 0.22}, "agreement": "The slab's 3 methods with dispersion agree on the sign, and span 0.04 eV, or 21% of r²SCAN+rVV10's value. RPBE, without dispersion, has the opposite sign to r²SCAN+rVV10.", "zero_point_term_to_add_eV": {"r²SCAN+rVV10": -0.01}}], "rate_constants": {"about": "log₁₀ of rates in s⁻¹ over one saddle at one site, by harmonic transition-state theory. Each takes its method's energies, and r²SCAN+rVV10's quantum vibrations of the atoms that the zero-point terms cover, with those under 50 cm⁻¹ raised to that. The spread is that of the methods with dispersion. It isn't the whole error, since tunnelling, other paths, anharmonic motion and the other atoms' entropy are left out. None is given where a barrier is too low for the theory, or from a molecule that the method binds by under 3kT. They haven't been checked against measurements, and aren't rates of growth or etching.", "tables": [{"of": "From the gas over saddle 1. It's for a free site and an ideal gas at 1 Torr, and holds while adsorbed molecules mostly desorb again. None is given where they would mostly fill the site.", "rates": [{"celsius": 200, "log10_per_second": {"r²SCAN+rVV10": null, "CCSD(T) on a cluster": -4.0, "HSE06-D3(BJ)": -3.1, "rev-vdW-DF2": -2.3, "RPBE": -12.6, "ωB97M-V on a cluster": -3.0}}, {"celsius": 300, "log10_per_second": {"r²SCAN+rVV10": 0.3, "CCSD(T) on a cluster": -3.1, "HSE06-D3(BJ)": -2.3, "rev-vdW-DF2": -1.7, "RPBE": -10.2, "ωB97M-V on a cluster": -2.3}, "spread_in_decades": 3.4}, {"celsius": 400, "log10_per_second": {"r²SCAN+rVV10": 0.4, "CCSD(T) on a cluster": -2.4, "HSE06-D3(BJ)": -1.8, "rev-vdW-DF2": -1.3, "RPBE": -8.5, "ωB97M-V on a cluster": -1.8}, "spread_in_decades": 2.8}]}, {"of": "From the adsorbed complex over saddle 1. The molecule can desorb instead, so this doesn't rank gases by how readily they react.", "rates": [{"celsius": 100, "log10_per_second": {"r²SCAN+rVV10": -3.7, "CCSD(T) on a cluster": -8.1, "HSE06-D3(BJ)": -6.3, "rev-vdW-DF2": -5.2, "RPBE": -13.8, "ωB97M-V on a cluster": -6.9}, "spread_in_decades": 4.4}, {"celsius": 200, "log10_per_second": {"r²SCAN+rVV10": -0.3, "CCSD(T) on a cluster": -3.8, "HSE06-D3(BJ)": -2.4, "rev-vdW-DF2": -1.5, "RPBE": -8.3, "ωB97M-V on a cluster": -2.8}, "spread_in_decades": 3.5}, {"celsius": 300, "log10_per_second": {"r²SCAN+rVV10": 1.9, "CCSD(T) on a cluster": -1.0, "HSE06-D3(BJ)": 0.2, "rev-vdW-DF2": 0.9, "RPBE": -4.7, "ωB97M-V on a cluster": -0.2}, "spread_in_decades": 2.9}, {"celsius": 400, "log10_per_second": {"r²SCAN+rVV10": 3.4, "CCSD(T) on a cluster": 1.0, "HSE06-D3(BJ)": 2.0, "rev-vdW-DF2": 2.6, "RPBE": -2.1, "ωB97M-V on a cluster": 1.7}, "spread_in_decades": 2.4}]}, {"of": "Backwards from intermediate 2 over saddle 1. The molecule can desorb instead, so this doesn't rank gases by how readily they react.", "rates": [{"celsius": 100, "log10_per_second": {"r²SCAN+rVV10": -4.6, "CCSD(T) on a cluster": -8.3, "HSE06-D3(BJ)": -5.7, "rev-vdW-DF2": -4.9, "RPBE": -8.5, "ωB97M-V on a cluster": -7.1}, "spread_in_decades": 3.7}, {"celsius": 200, "log10_per_second": {"r²SCAN+rVV10": -1.3, "CCSD(T) on a cluster": -4.2, "HSE06-D3(BJ)": -2.2, "rev-vdW-DF2": -1.6, "RPBE": -4.4, "ωB97M-V on a cluster": -3.3}, "spread_in_decades": 2.9}, {"celsius": 300, "log10_per_second": {"r²SCAN+rVV10": 0.8, "CCSD(T) on a cluster": -1.6, "HSE06-D3(BJ)": 0.1, "rev-vdW-DF2": 0.6, "RPBE": -1.7, "ωB97M-V on a cluster": -0.8}, "spread_in_decades": 2.4}, {"celsius": 400, "log10_per_second": {"r²SCAN+rVV10": 2.3, "CCSD(T) on a cluster": 0.3, "HSE06-D3(BJ)": 1.7, "rev-vdW-DF2": 2.1, "RPBE": null, "ωB97M-V on a cluster": 0.9}, "spread_in_decades": 2.0}]}]}, "notes": ["Where two minima follow each other on the path, the saddle between them wasn't located. They can differ in conformation or in bonding.", "A separate search over sites and conformers found no product of this equation alone that lies more than 0.05 eV below this path's.", "HSE06-D3(BJ)'s exact exchange is on VASP's coarser grid (PRECFOCK = Fast). "], "states": {"about": "All of these are r²SCAN+rVV10's, unless a key names another method. An atom's number is its place in the cell, and a bonded neighbour is any atom within about 1.3 times the sum of the covalent radii, which at a saddle can be a mere contact. Energies count from the surface before the step, with any arriving gas far away. An imaginary wavenumber is from DFT's curvature along a direction that the optimiser's model gave, so its size is roughly a lower limit. Stiff vibrations are the harmonic ones above 1300 cm⁻¹, of the atoms around the reacting bonds alone. A slab's gap and edges are those of the whole thin slab at its k-points, surface states and underside included, so they aren't the material's own. Where a molecule has no bound empty level, its LUMO is a state of its box. The dipole is the whole cell's, and is positive where its positive end is on top. Bader's charges are from VASP's smooth valence density, in basins that critic2 found, and in tests lay up to 0.23 e from those of our DFT code (about 6% of Si's, and 10% of H's). ", "in_order": [{"state": "the surface before the step", "is": "a minimum", "lengths_Å": {"H93–C101": 4.04, "O92–H93": 0.96, "In100–C101": 2.11}, "stiff_vibrations_per_cm": [1434, 1448, 3054, 3164, 3170, 3854], "bonded_neighbours_Å": {"O92": "H93 0.96, Si71 1.62", "H93": "O92 0.96", "In100": "O99 2.01, O96 2.04, C101 2.11", "C101": "H104 1.09, H103 1.09, H102 1.09, In100 2.11"}, "bader_charges_e": {"O92": -1.47, "H93": 0.67, "In100": 1.6, "C101": -0.3}, "gap_eV": {"r²SCAN+rVV10": 5.31, "HSE06-D3(BJ)": 6.52}, "band_edges_from_the_vacuum_eV": {"r²SCAN+rVV10": {"highest_filled": -7.47, "lowest_empty": -2.16}, "HSE06-D3(BJ)": {"highest_filled": -8.4, "lowest_empty": -1.88}}, "dipole_e_Å": -0.13}, {"state": "the arriving gas", "is": "a molecule of H₂O", "lengths_Å": {"O105–H106": 0.96}, "stiff_vibrations_per_cm": [1629, 3778, 3882], "bonded_neighbours_Å": {"O105": "H106 0.96, H107 0.96", "H106": "O105 0.96"}, "bader_charges_e": {"O105": -1.25, "H106": 0.62}, "homo_lumo_gap_eV": {"r²SCAN+rVV10": 7.19, "HSE06-D3(BJ)": 7.95}}, {"state": "the adsorbed complex", "is": "a minimum off the path, the lowest that was found with the gas whole, which may lie at another site", "energy_eV": -1.17, "lengths_Å": {"O105–H106": 0.98, "O105–In100": 2.21, "H107–O97": 1.7}, "bonded_neighbours_Å": {"O97": "H98 1.02, Si74 1.61", "In100": "O99 2.03, O96 2.11, O105 2.21, C101 2.13", "O105": "H106 0.98, H107 0.99, In100 2.21", "H106": "O105 0.98", "H107": "O105 0.99"}, "bader_charges_e": {"O97": -1.51, "In100": 1.65, "O105": -1.31, "H106": 0.68, "H107": 0.68, "sum over the atoms from the gas": 0.04}, "gap_eV": {"r²SCAN+rVV10": 5.58, "HSE06-D3(BJ)": 6.45}, "dipole_e_Å": -0.2}, {"state": "the path's start", "is": "a minimum", "energy_eV": -0.95, "lengths_Å": {"In100–O105": 2.24, "H106–O92": 1.96, "H93–C101": 3.05, "O105–H106": 0.97, "O92–H93": 0.96, "In100–C101": 2.13}}, {"state": "saddle 1", "is": "a saddle", "energy_eV": 0.14, "lengths_Å": {"In100–O105": 2.22, "H106–O92": 2.16, "H93–C101": 1.37, "O105–H106": 0.97, "O92–H93": 1.28, "In100–C101": 2.34}, "angles_deg": {"H106–O105–In100": 100, "C101–In100–O105": 116, "O105–H106–O92": 117, "H93–O92–H106": 106, "O92–H93–C101": 171, "In100–C101–H93": 62}, "imaginary_wavenumber_per_cm": 1300, "bonded_neighbours_Å": {"O92": "Si71 1.60, In100 2.42", "H93": "C101 1.37, In100 2.08", "In100": "O99 2.03, O96 2.05, O105 2.22, O92 2.42, H93 2.08, C101 2.34", "C101": "H102 1.09, H104 1.09, H103 1.10, H93 1.37, In100 2.34", "O105": "H106 0.97, H107 1.00, In100 2.22", "H106": "O105 0.97"}, "bader_charges_e": {"O92": -1.47, "H93": 0.44, "In100": 1.89, "C101": -0.46, "O105": -1.31, "H106": 0.69}, "gap_eV": {"r²SCAN+rVV10": 4.74, "HSE06-D3(BJ)": 5.71}, "dipole_e_Å": -0.4}, {"state": "intermediate 1", "is": "a minimum", "energy_eV": -1.14, "lengths_Å": {"In100–O105": 2.23, "H106–O92": 2.66, "H93–C101": 1.09, "O105–H106": 0.97, "O92–H93": 2.5, "In100–C101": 3.64}, "other_bonds_since_the_reactants": "O92–In100 formed"}, {"state": "intermediate 2", "is": "a minimum", "energy_eV": -1.14, "lengths_Å": {"In100–O105": 2.23, "H106–O92": 2.68, "H93–C101": 1.09, "O105–H106": 0.97, "O92–H93": 2.58, "In100–C101": 3.67}, "bonded_neighbours_Å": {"O92": "Si71 1.61, In100 2.04", "H93": "C101 1.09", "In100": "O99 2.00, O92 2.04, O96 2.05, O105 2.23", "C101": "H102 1.09, H103 1.09, H93 1.09, H104 1.09", "O105": "H106 0.97, H107 1.01, In100 2.23", "H106": "O105 0.97"}, "bader_charges_e": {"O92": -1.42, "H93": 0.0, "In100": 1.94, "C101": 0.03, "O105": -1.3, "H106": 0.67}, "gap_eV": {"r²SCAN+rVV10": 4.93, "HSE06-D3(BJ)": 6.12}, "dipole_e_Å": -0.21, "other_bonds_since_the_reactants": "O92–In100 formed"}, {"state": "saddle 2", "is": "a saddle", "energy_eV": -0.5, "lengths_Å": {"In100–O105": 2.08, "H106–O92": 1.16, "H93–C101": 1.09, "O105–H106": 1.31, "O92–H93": 2.65, "In100–C101": 3.83}, "angles_deg": {"H106–O105–In100": 77, "C101–In100–O105": 106, "O105–H106–O92": 145, "H93–O92–H106": 130, "O92–H93–C101": 135, "In100–C101–H93": 66}, "imaginary_wavenumber_per_cm": 770, "bonded_neighbours_Å": {"O92": "H106 1.16, Si71 1.64, In100 2.25", "H93": "C101 1.09", "In100": "O99 2.00, O96 2.03, O105 2.08, O92 2.25, H106 2.19", "C101": "H103 1.09, H102 1.09, H93 1.09, H104 1.09", "O105": "H107 0.97, In100 2.08", "H106": "O92 1.16, In100 2.19"}, "bader_charges_e": {"O92": -1.45, "H93": 0.0, "In100": 1.92, "C101": 0.05, "O105": -1.25, "H106": 0.65}, "gap_eV": {"r²SCAN+rVV10": 4.78, "HSE06-D3(BJ)": 6.0}, "dipole_e_Å": -0.51}, {"state": "the path's end", "is": "a minimum", "energy_eV": -0.63, "lengths_Å": {"In100–O105": 2.0, "H106–O92": 0.98, "H93–C101": 1.09, "O105–H106": 2.01, "O92–H93": 2.71, "In100–C101": 4.05}, "bonded_neighbours_Å": {"O92": "H106 0.98, Si71 1.67, In100 2.37", "H93": "C101 1.09", "In100": "O105 2.00, O99 2.01, O96 2.04, O92 2.37", "C101": "H102 1.09, H103 1.09, H93 1.09, H104 1.09", "O105": "H107 0.97, In100 2.00", "H106": "O92 0.98"}, "bader_charges_e": {"O92": -1.47, "H93": 0.0, "In100": 1.9, "C101": -0.06, "O105": -1.24, "H106": 0.71}, "gap_eV": {"r²SCAN+rVV10": 4.83, "HSE06-D3(BJ)": 6.08}, "dipole_e_Å": -0.54, "other_bonds_since_the_reactants": "O92–In100 formed"}, {"state": "the surface after the step", "is": "a minimum", "lengths_Å": {"In100–O105": 1.99, "H106–O92": 0.98, "O105–H106": 2.08}, "stiff_vibrations_per_cm": [3550, 3750], "bonded_neighbours_Å": {"O92": "H106 0.98, Si71 1.67, In100 2.37", "In100": "O105 1.99, O99 2.01, O96 2.04, O92 2.37", "O105": "H107 0.97, In100 1.99", "H106": "O92 0.98"}, "bader_charges_e": {"O92": -1.46, "In100": 1.9, "O105": -1.23, "H106": 0.7}, "gap_eV": {"r²SCAN+rVV10": 4.88, "HSE06-D3(BJ)": 6.1}, "band_edges_from_the_vacuum_eV": {"r²SCAN+rVV10": {"highest_filled": -7.92, "lowest_empty": -3.04}, "HSE06-D3(BJ)": {"highest_filled": -8.86, "lowest_empty": -2.76}}, "dipole_e_Å": -0.54, "other_bonds_since_the_reactants": "O92–In100 formed"}, {"state": "the leaving gas", "is": "a molecule of CH₄", "lengths_Å": {"H93–C101": 1.09}, "bonded_neighbours_Å": {"H93": "C101 1.09", "C101": "H103 1.09, H93 1.09, H102 1.09, H104 1.09"}, "bader_charges_e": {"H93": -0.01, "C101": 0.06}, "homo_lumo_gap_eV": {"r²SCAN+rVV10": 9.67, "HSE06-D3(BJ)": 10.15}}]}, "structures": {"about": "Positions in Å of the reacting groups and the atoms that hold them, with the vacuum along +z. The slab is periodic in its plane, so two bonded atoms may be printed a cell apart. The minima and saddles are r²SCAN+rVV10's.", "the path's start": "Si71 10.23 0.53 14.42; O92 10.99 0.58 15.87; H93 11.76 0.02 15.99; O96 9.57 4.21 14.47; O99 11.65 5.64 16.06; In100 11.30 3.70 15.50; C101 13.17 2.68 15.47; H102 13.37 2.31 16.48; H103 13.17 1.85 14.77; H104 13.94 3.40 15.19; O105 10.00 2.83 17.11; H106 10.22 1.89 17.12; H107 9.05 2.88 16.86", "saddle 1": "Si71 10.26 0.68 14.47; O92 11.07 1.06 15.80; H93 12.17 1.71 15.68; O96 9.43 4.12 14.51; O99 11.78 5.34 15.91; In100 11.05 3.47 15.59; C101 13.22 2.59 15.62; H102 13.55 3.09 16.54; H103 13.78 1.65 15.55; H104 13.52 3.18 14.76; O105 9.77 2.94 17.33; H106 9.99 2.00 17.42; H107 8.83 2.94 16.99", "saddle 2": "Si71 10.25 0.77 14.47; O92 11.06 1.28 15.80; H93 13.64 1.61 15.32; O96 9.29 4.09 14.55; O99 11.82 5.15 15.83; In100 10.70 3.50 15.88; C101 14.36 2.41 15.50; H102 14.60 2.45 16.56; H103 15.26 2.21 14.93; H104 13.94 3.37 15.18; O105 9.95 2.46 17.52; H106 10.44 1.51 16.76; H107 8.98 2.48 17.47", "the path's end": "Si71 10.23 0.80 14.44; O92 11.11 1.31 15.76; H93 13.77 1.58 15.26; O96 9.25 4.10 14.60; O99 11.77 5.14 15.84; In100 10.54 3.58 16.10; C101 14.38 2.44 15.51; H102 14.55 2.48 16.58; H103 15.34 2.35 15.00; H104 13.89 3.36 15.18; O105 9.99 2.64 17.77; H106 10.74 1.14 16.65; H107 9.02 2.62 17.80"}, "run_times": ["search for the lowest product with the learned potential PET-MAD and D3(BJ), 3 runs (107 to 114 atoms): 296 to 561 s each on 16 vCPUs (AMD EPYC, Intel Xeon).", "first guesses at the step's saddles with the learned potential PET-MAD and D3(BJ), 3 runs (107 to 114 atoms): 461 to 534 s each on 16 vCPUs (AMD EPYC).", "relaxations with a learned potential, and not DFT, 4 runs (102 to 109 atoms): 19 to 47 s each on one shared H100.", "checks of the proposed structures with the learned potential PET-MAD and D3(BJ), 4 runs (107 to 114 atoms): 39 to 220 s each on 8 vCPUs (AMD EPYC, Intel Xeon).", "search for the step's paths with the learned potential PET-MAD and D3(BJ) (107 atoms): 5,665 s on 16 vCPUs (AMD EPYC).", "searches for saddles and their ends with a learned potential, and not DFT, 3 runs (107 atoms): 13 to 481 s each on one shared H100.", "single points of a molecule or a capped cluster in HSE06-D3(BJ), ωB97M-V, r²SCAN+rVV10, in a triple-zeta basis, in PySCF, 9 runs (3 to 18 atoms): 13 to 149 s each on 8 vCPUs (AMD EPYC, Intel Xeon).", "CCSD(T) of a molecule or a capped cluster in a triple-zeta basis, with MP2 in a quadruple-zeta one, in PySCF, 7 runs (13 to 18 atoms): 248 to 549 s each on 16 vCPUs (AMD EPYC, Intel Xeon).", "CCSD(T) of a molecule or a capped cluster in a triple-zeta basis, with MP2 in a quadruple-zeta one, in PySCF, 2 runs (3 to 5 atoms): 9 s each on 8 vCPUs (AMD EPYC, Intel Xeon)."]}